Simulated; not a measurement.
{"formula": "BeF2", "space_group": "P3_121", "property": "refractive index and optical absorption", "method": {"name": "r²SCAN by independent particles, moved to HSE06's gap, without excitons, local fields, phonons or spin–orbit coupling", "program": "dft", "known_error": "In our tests on 54 crystals with direct gaps over 1.2 eV, it missed the refractive index measured below the gap by 3% on average, while Abbe numbers were about a quarter too high, and absorption near the edge was often only half the measured."}, "notes": ["The onsets rest on HSE06's gap, which is too narrow in such halides, and leave out excitons, which lower a real edge and so take back part of that error. In our tests on five, that gap lay from 1.5 eV under the measured edge of absorption to 0.3 above it.", "The remaining notes are on the crystal's structure and ground state.", "The gap of a halide in r²SCAN is typically 25 to 35% too narrow, by our tests."], "values": {"refractive_index_at_long_wavelengths": 1.33, "electronic_permittivity": 1.76, "refractive_index_at_589_nm": 1.33, "birefringence_at_long_wavelengths": 0.001, "birefringence_at_589_nm": 0.001, "abbe_number": 160, "onset_of_direct_absorption_at_1_per_μm_eV": 11.44, "onset_above_band_gap_eV": 0.53, "onset_of_direct_absorption_at_10_per_μm_eV": 11.75, "direct_absorption_at_589_nm_per_μm": 0, "efficiency_of_an_ideal_solar_cell_0.5_μm_thick_by_direct_absorption_percent": 0.0}, "measured": ["Measured on BeF2 (amorphous): refractive index 1.275 (visible light, printed wavelength doubtful).", "Measured on BeF2 (amorphous): refractive index 1.3 (at 1-1.5 um wavelength)."], "structure": {"cell": {"a": 4.68, "c": 5.139}, "sites": [["Be", "3a", 0.4631, 0, "1/3"], ["F", "6c", 0.1339, 0.7213, 0.4441]], "relaxed_in": "r²SCAN", "starting_structure": "a measured one from the Crystallography Open Database"}, "ground_state": {"method": "r²SCAN", "program": "dft", "energy_above_hull_meV_per_atom": 0, "magnetic_order": "none"}, "notes_on_the_results": {"notes": ["Every transition is moved up by 1.49 eV, which makes the least direct gap 11.05 eV, as in HSE06. The band gap in HSE06 is 10.91 eV, and without phonons nothing is absorbed between the two.", "The transition across r²SCAN's least direct gap, at Γ, is weak: its Kane energy 2|p|²/m is 0.06 eV, as a mean over polarisations (0.09 across c and 0.00 along c). That is summed over the 2 transitions within about 0.03 eV of the lowest. The first transition at that point whose mean Kane energy is 1 eV or more lies 0.40 eV higher.", "Direct absorption that is under 1 per μm, but can still matter in a thick piece, begins at the least direct gap of 11.05 eV."]}, "run_times": {"this_property": ["HSE06 single point with band energies (9 atoms, 4×4×4 k-mesh, bands at 3 k-points): 11 s on 16 vCPUs (AMD EPYC).", "r²SCAN single point with independent-particle optics, 2 runs (9 atoms, 180 k-points): 6 s (1 k-point for the optics, 23 empty bands) and 92 s (32 empty bands) on 4 vCPUs (AMD EPYC).", "Together these used 9.5 vCPU-minutes."]}}